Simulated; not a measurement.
{"formula": "C10H8CdN2O4S", "space_group": "P-42_1m", "property": "Seebeck coefficient against doping and temperature", "of": {"carriers": "electrons"}, "method": {"name": "Boltzmann equation at a constant relaxation time, on r²SCAN's bands with spin–orbit coupling and without rVV10", "program": "The DFT code and BoltzTraP2 26.3.1", "known_error": "In our only tests with gaps over 1 eV in r²SCAN, on three oxides and TiCoSb, whose gaps reach 2.2 eV, it fell short of all 14 measured coefficients, typically by a third. Our checks add no k-points between the lines that a note describes, so a value can occasionally be off by several times what they show, above all where many bands cross near an edge, as in a supercell."}, "notes": ["Each mass is that of one parabolic band with as many electrons and the same conductivity or Seebeck coefficient.", "The values without an axis are for grains of all orientations side by side.", "While one sign of carrier conducts, the coefficient depends on how the relaxation time changes with energy, and not on its length. The second set of values has scattering in proportion to the density of states, which in doped crystals missed measurements by more, nearly always falling short, and sometimes had the wrong sign.", "The highest power factor is sought among the dopings of 10¹⁷ to 10²¹ per cm³ that give the coefficient the carriers' own sign, and leave the Fermi level within 0.5 eV of the gap.", "Doping only moves the Fermi level in the static crystal's bands, which is crude at 10²¹ per cm³. Phonon drag and polarons are left out, and whether the crystal can be so doped or so heated isn't calculated.", "The remaining notes are on the crystal's structure and ground state.", "The gap in r²SCAN+rVV10 is typically 20 to 30% too narrow, by our tests."], "caution": "Some of these results are doubtful; see the notes after them.", "structure": {"cell": {"a": 6.857, "c": 11.794}, "sites": [["N", "2c", 0, 0.5, 0.155], ["N", "2c", 0, 0.5, 0.7564], ["H", "4e", 0.2127, 0.7127, 0.164], ["H", "4e", 0.2115, 0.7115, 0.7493], ["H", "4e", 0.2228, 0.7228, 0.3711], ["H", "4e", 0.2224, 0.7224, 0.5397], ["Cd", "2c", 0, 0.5, 0.9592], ["C", "2c", 0, 0.5, 0.3929], ["C", "2c", 0, 0.5, 0.5185], ["C", "4e", 0.1186, 0.6186, 0.2132], ["C", "4e", 0.1183, 0.6183, 0.6985], ["C", "4e", 0.1227, 0.6227, 0.3305], ["C", "4e", 0.1228, 0.6228, 0.5809], ["O", "8f", 0.0166, 0.8268, 0.9256], ["S", "2a", 0, 0, 0]], "relaxed_in": "r²SCAN+rVV10", "starting_structure": "a measured one from the Crystallography Open Database"}, "values": {"net_doping_per_cm3": [1e+18, 1e+19, 1e+20, 1e+21], "seebeck_coefficient_microvolt_per_K": {"300 K": [-725, -527, -328, -129], "600 K": [-752, -553, -354, -147], "900 K": [-758, -560, -360, -151]}, "seebeck_coefficient_with_scattering_by_density_of_states_microvolt_per_K": {"300 K": [-688, -490, -292, -100], "600 K": [-736, -537, -338, -133], "900 K": [-749, -551, -352, -144]}, "seebeck_coefficient_by_axis_microvolt_per_K": {"a": {"300 K": [-730, -531, -333, -131], "600 K": [-753, -554, -355, -147], "900 K": [-759, -560, -361, -152]}, "c": {"300 K": [-711, -513, -315, -121], "600 K": [-748, -550, -351, -145], "900 K": [-757, -559, -359, -151]}}, "conductivity_over_relaxation_time_1e18_per_ohm_m_s": {"300 K": [0.003, 0.03, 0.29, 2.4], "600 K": [0.0016, 0.016, 0.16, 1.4], "900 K": [0.0011, 0.011, 0.11, 0.93]}, "conductivity_over_relaxation_time_by_axis_1e18_per_ohm_m_s": {"a": {"300 K": [0.0033, 0.033, 0.33, 2.7], "600 K": [0.0019, 0.018, 0.18, 1.6], "900 K": [0.0013, 0.013, 0.12, 1.1]}, "c": {"300 K": [0.0023, 0.023, 0.22, 1.7], "600 K": [0.0012, 0.012, 0.11, 0.96], "900 K": [0.00078, 0.0078, 0.077, 0.66]}}, "fermi_level_above_the_conduction_band_bottom_eV": {"300 K": [-0.17, -0.11, -0.05, 0.02], "600 K": [-0.39, -0.27, -0.15, -0.02], "900 K": [-0.61, -0.44, -0.26, -0.07]}, "conductivity_mass_in_electron_masses": {"300 K": [9.5, 9.5, 9.7, 12], "600 K": [17, 17, 18, 21], "900 K": [26, 26, 26, 30]}, "seebeck_mass_in_electron_masses": {"300 K": [6.0, 6.0, 5.9, 4.9], "600 K": [3.7, 3.7, 3.6, 3.0], "900 K": [2.6, 2.6, 2.5, 2.1]}, "highest_power_factor_over_relaxation_time_1e10_W_per_m_K2_s": {"300 K": 4.8, "600 K": 3.3, "900 K": 2.4}, "doping_at_that_power_factor_per_cm3": {"300 K": 5e+20, "600 K": 5e+20, "900 K": 6e+20}, "seebeck_coefficient_at_that_power_factor_microvolt_per_K": {"300 K": -193, "600 K": -204, "900 K": -206}, "gap_of_these_bands_eV": 2.23}, "ground_state": {"method": "r²SCAN+rVV10", "program": "dft", "energy_above_hull_meV_per_atom": 237, "magnetic_order": "none"}, "notes_on_the_results": {"notes": ["The electrons are so heavy that they may hop rather than move in bands, which the calculation assumes.", "The bands have a gap of 2.23 eV, against a gap of 2.23 eV without spin–orbit coupling.", "Within 0.3 eV of their bottom, the conduction bands have minima at M (one valley, shared by 2 bands). Valleys with a barrier of under 15 meV between them count as one. Where two bands cross, the interpolation can make the crossing look like a valley.", "The sums count the calculated bands' states within 1.2 eV of the band edges, with BoltzTraP2's limit on the Fermi function's argument (fd._FD_XMAX) set to 60. For the second set, our script finds the mean squared velocity at each energy in bins of 0.005 meV, on up to eight randomly shifted k-meshes.", "BoltzTraP2 interpolated the bands from 153 k-points that symmetry leaves distinct, and misses further points near the edges by about 1 meV. The crystal's lattice planes lie up to 11.8 Å apart, so each k-point near a band edge was put on a line of 16 across the zone, at right angles to those planes. As a check, the sums were repeated with lines of half as many, and with a Fourier series that is smoother from one line to the next, each time with other random shifts. That changes the given tables of Seebeck coefficients and conductivities by 1% or less, with a coefficient's size taken as at least 86 μV/K and at most 500."]}, "run_times": {"this_property": ["r²SCAN single point (52 atoms, 16 k-points): 25 s on 4 vCPUs (AMD EPYC).", "r²SCAN single point (52 atoms, 64 k-points): 18 s on 16 vCPUs (AMD EPYC).", "r²SCAN single point with band energies, 3 runs (52 atoms, 16 k-points): from 14 s (bands at 9 k-points) to 23 s (bands at 34 k-points) on 16 vCPUs (AMD EPYC), summing to 55 s.", "r²SCAN+SOC single point with band energies, 2 runs (52 atoms, 16 k-points): 51 s (bands at 15 k-points) and 70 s (bands at 43 k-points) on 16 vCPUs (Intel Xeon).", "r²SCAN+SOC single point with band energies (52 atoms, 16 k-points, bands at 125 k-points): 7.7 min on 16 vCPUs (Intel Xeon).", "BoltzTraP2, band interpolation and Boltzmann transport, 3 runs (52 atoms, 18 bands): from 11 s to 11 s (both of those: 153 irreducible k-points) on 4 vCPUs (AMD EPYC), summing to 33 s.", "BoltzTraP2, band interpolation and search for valleys (52 atoms, 18 bands, 34 irreducible k-points): 2 s on 4 vCPUs (AMD EPYC).", "Together these used 3.0 vCPU-hours."]}}